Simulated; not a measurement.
{"formula": "YPt3Zn2", "space_group": "P6_3/mmc", "property": "optical response and colour of a metal", "method": {"name": "r²SCAN", "program": "dft", "known_error": "In our tests on 21 metals, its reflectance near 633 nm missed the measured one by 4 percentage points in the median, but by 19 to 28 in copper, TiN and AuAl₂, and in an earlier test by 38 in VN."}, "notes": ["The spectrum is that of independent particles, without local fields or spin–orbit coupling. The free electrons' damping isn't calculated, but taken as 0.1 eV. The transitions between bands are smeared by 0.1 eV, and their lifetimes, which would smooth peaks and dips, are left out.", "A reflectance is a flat surface's at normal incidence, and the colour is that of its mirror reflection in daylight. They and ε are means over polarisations. The film is free-standing and has that mean ε, and the sunlight is AM1.5G. The sphere is far smaller than the wavelength, and a value for a range is a mean over photon energy.", "The lowest plasmon is taken as the first energy at which ε₁ rises through zero with an ε₂ under 2, or under 5 if that zero is sharp. The strongest peak of energy loss can lie far higher. Over 8 eV ε₁ often grazes zero, so the plasmon can be many eV wide, and another zero could have counted. Its energy hasn't been tested against measurement."], "structure": {"cell": {"a": 4.358, "c": 12.324}, "sites": [["Y", "2b", 0, 0, 0.25], ["Pt", "2a", 0, 0, 0], ["Pt", "4f", "1/3", "2/3", 0.1295], ["Zn", "4f", "1/3", "2/3", 0.5805]], "relaxed_in": "r²SCAN", "starting_structure": "a guess, made by putting other elements into another crystal's structure, and relaxing or resizing it with learned potentials"}, "values": {"unscreened_plasma_energy_of_free_electrons_eV": 5.07, "least_unscreened_plasma_energy_over_polarisations_eV": 4.07, "polarisation_of_plasmon_and_onset": "across c", "lowest_plasmon_eV": 12.6, "interband_onset_eV": null, "reflectance_percent": {"450 nm": 44, "550 nm": 49, "633 nm": 61, "650 nm": 62}, "permittivity_at_633_nm": {"ε1": -7.5, "ε2": 11}, "interband_ε2": {"0.5 eV": 79, "0.75 eV": 54, "1 eV": 43, "1.25 eV": 27, "1.5 eV": 19, "2 eV": 10, "3 eV": 11, "5 eV": 8.2}, "plasmonic_quality_−ε1/ε2_at_633_nm": 0.66, "colour_CIELAB": {"L*": 77, "a*": 5, "b*": 7, "C*": 8}, "sunlight_absorbed_by_an_opaque_piece_percent": 37, "daylight_through_a_10_nm_film_percent": 37, "width_of_hyperbolic_range_eV": 0.0, "absorption_of_a_small_sphere_in_water_um2_per_um3": {"400 to 700 nm": 22, "700 to 1350 nm": 4.8}, "mean_interband_ε2_from_800_to_2500_nm": 43}, "ground_state": {"method": "r²SCAN", "program": "dft", "energy_above_hull_meV_per_atom": 15, "magnetic_order": "none"}, "notes_on_the_results": {"notes": ["The free electrons' plasma energy is 5.07 eV (5.5 across c and 4.1 along c). The plasmon is given for light polarised across c, where the crystal conducts best. That polarisation's ε₁ first rises through zero at 3.39 eV, but with an ε₂ of 9.0 that is too damped to count as a plasmon. The lowest zero that is sharp, or has little loss, is the plasmon at 12.60 eV. By axis, the lowest plasmons are: none under 8 eV (a zero at 3.39 eV is too damped) across c and 5.89 eV (a zero at 2.06 eV is too damped) along c.", "Up to 8 eV, the mean ε₂ of the transitions between bands has a local peak of 10 at 4.5 eV. For light polarised across c, the ε₂ of the transitions between bands is already over 1 at 0.3 eV, the lowest energy that is looked at, so no onset is given. A clear window, in which it stays under 1 just above the plasmon, is looked for only where the plasmon lies under 5 eV.", "At 633 nm, by axis, ε is −10 + 12i across c and −2.2 + 11i along c. Depending on the polarisation, it reflects 67% across c and 48% along c, a contrast of 19 points.", "The absorption of a small sphere of it in water has no strong, clear peak between 0.5 and 5 eV, but rises to 61 μm² per μm³ by 5 eV. The sphere's plasmon needs ε₁ near −3.5 and a small ε₂.", "From 5.89 eV to 6.82 eV, ε₁ is negative for one polarisation and positive for another, and that is the widest of several such stretches. But to count as hyperbolic it has to be larger in size than ε₂ in both, and no such range is 0.05 eV wide. Within that stretch it comes nearest at 6.36 eV, where ε is −0.97 + 5.0i across c and 1.1 + 5.3i along c."]}, "run_times": {"this_property": ["r²SCAN single point with independent-particle optics (12 atoms, 400 k-points, 193 bands, k·p interpolation between the k-points): 2.5 min on 4 vCPUs (AMD EPYC)."]}}